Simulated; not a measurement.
{"formula": "KEuPS4", "space_group": "Pnma", "property": "magnetic ground state among collinear orders", "method": {"name": "r²SCAN+rVV10", "program": "dft", "known_error": "On compounds whose moments are Eu's in our tests, it told rightly whether a magnet has a net moment or is an antiferromagnet in 40 of 65, gave a net moment to 25 of the 51 antiferromagnets, and gave moments to all 6 that have no magnetic order. Its competing phases and elements may have used one too. Put on one zero, their energies agreed within 0.13 meV per atom in nine of ten, but about one magnetic run in fifty ended in another state."}, "notes": ["The moments are spins alone, and a site's is that within a sphere whose radius is about 0.4 of its atom's shortest bond.", "r²SCAN can make the volume of a compound of divalent Eu 5% too small.", "r²SCAN puts europium's filled 4f states too high, so the real gap may be much wider than r²SCAN's."], "caution": "Some of these results are doubtful; see the notes after them.", "values": {"magnetic_order": "ferromagnetic", "kind_of_order_is_decided_in_this_method": false, "net_moment_μB_per_formula_unit": 7.0, "magnetisation_T": 0.46, "site_moments_μB": {"Eu": 6.83}, "list_of_orders": [{"order": "parallel spins", "energy_meV_per_magnetic_atom": 0}, {"order": "spins opposed in none of the Eu–Eu pairs at 4.28 Å, none at 5.07 Å, none at 6.42 Å, none at 6.58 Å and half at 8.34 Å", "energy_meV_per_magnetic_atom": 0.0}, {"order": "spins opposed in none of the Eu–Eu pairs at 4.28 Å, none at 5.07 Å, none at 6.42 Å, none at 6.58 Å and all at 8.34 Å", "energy_meV_per_magnetic_atom": 0.0}, {"order": "spins opposed in none of the Eu–Eu pairs at 4.28 Å, all at 5.07 Å, all at 6.42 Å, none at 6.58 Å and half at 8.34 Å", "energy_meV_per_magnetic_atom": 1.0}, {"order": "spins opposed in half of the Eu–Eu pairs at 4.28 Å, half at 5.07 Å, all at 6.42 Å, all at 6.58 Å and none at 8.34 Å", "energy_meV_per_magnetic_atom": 2.1}]}, "structure": {"cell": {"a": 16.644, "b": 6.581, "c": 6.42}, "sites": [["K", "4c", 0.2115, 0.25, 0.0181], ["Eu", "4c", 0.4782, 0.25, 0.205], ["P", "4c", 0.4022, 0.25, 0.719], ["S", "4c", 0.0232, 0.25, 0.8465], ["S", "4c", 0.3319, 0.25, 0.4606], ["S", "8d", 0.1212, 0.5012, 0.4002]], "relaxed_in": "r²SCAN+rVV10", "starting_structure": "a measured one from the Crystallography Open Database"}, "ground_state": {"method": "r²SCAN+rVV10", "program": "dft", "energy_above_hull_meV_per_atom": 0}, "notes_on_the_results": {"notes": ["By their coarse meshes of k-points, the list's energies can be several meV off.", "The magnetic order is undecided, since the lowest states are too close to rank with confidence. One of them has opposed spins and no net moment, and the values are for another. The pairs that S bridges at over 140° are Eu–S–Eu at 6.42 Å (153°) and 6.58 Å (149°).", "This is the lowest state found from 15 collinear starts. The list's distances and energies, per Eu, are from rougher runs with fewer k-points, on the structure relaxed from parallel spins. In the rougher runs, an opposed order at +3.3 meV per Eu has a gap in r²SCAN+rVV10 that is 0.08 eV wider than parallel spins'. The list leaves out further states, from +1.7 up."]}}